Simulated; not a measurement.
{"formula": "Mn2V2O7", "space_group": "C2/m", "property": "a calculation that gave no result", "of": {"calculation": "a search for hops corrected by DFT", "settings": {"ion": "Mn", "by": "vacancy", "directions": 3}}, "method": {"name": "a search for hops corrected by DFT, for the crystal as relaxed in r²SCAN+U (U = 1.7 eV on Mn and 1 eV on V)", "program": "UPET 0.3.1, and the DFT code"}, "notes": ["The remaining notes are on the crystal's structure and ground state.", "In our tests on oxides of divalent Mn or Ni, the gap in r²SCAN with a U was mostly too narrow, by up to 1.8 eV.", "r²SCAN+U can choose the wrong magnetic order, or give one to a crystal that really has none."], "structure": {"cell": {"a": 6.583, "b": 8.743, "c": 4.983, "beta": 102.82}, "sites": [["Mn", "4g", 0, 0.311, 0], ["V", "4i", 0.2394, 0, 0.4013], ["O", "2c", 0, 0, 0.5], ["O", "4i", 0.4134, 0, 0.7189], ["O", "8j", 0.2324, 0.1624, 0.21]], "relaxed_in": "r²SCAN+U (U = 1.7 eV on Mn and 1 eV on V)", "starting_structure": "a measured one from the Crystallography Open Database"}, "ground_state": {"method": "r²SCAN+U", "program": "dft", "energy_above_hull_meV_per_atom": 0, "magnetic_order": "ferromagnetic"}, "notes_on_the_results": {"notes": ["No barrier is given for Mn by vacancies in all three directions, since DFT didn't settle the saddle in 10 steps from the learned potential's structure. The search ran in the learned potential PET-OMat, in a supercell of 55 atoms that repeats every 8.7 Å, with the crystal's lattice held. The vacancy is made by removing Mn²⁺, against a uniform background charge. In PET-OMat the perfect supercell is slightly unstable: relaxed from small random shifts, its atoms end up to 0.36 Å from their sites, and its energy falls by 1.7 meV per atom, or 0.09 eV in all. The hops are those of the distorted supercell, with one of each kind standing for the rest. Energies are counted from the vacancy's lowest form, and the potential's values, in the same supercell, are in brackets. Those values and all of the potential's other figures below come from structures that the potential relaxed and DFT didn't. The hops calculated in r²SCAN+U are one of 3.30 Å along b, with its saddle at 1.43 eV (1.11); one of 4.98 Å along c, at 1.55 eV (1.21). DFT's steps broke off before they had settled the saddle at 1.43 eV, so that energy is only the last step's, and is no result. The potential's own energies, on structures that it relaxed and DFT didn't, give 1.21 eV in this supercell. Taken as they stand, DFT's give a path in all three directions at 1.55 eV. That figure comes from a run that broke down, so it is no result. The path also needs 1 other kind of hop, with a lower saddle, which only the potential calculated. The potential's own figures are also in doubt, since the top of a hop that may decide the barrier changes from 0.73 to 1.04 eV between supercells of 55 and 275 atoms. Within one search, any second potential only recalculates the energies, with no atom moved, and its figures aren't given here.", "The remaining notes are on the crystal's structure and ground state.", "The gap depends on the magnetic order: on the k-points of the final runs in r²SCAN+U, an order with opposed spins at +0.5 meV per Mn has a gap about 0.3 eV wider than the given order's."]}, "run_times": {"this_calculation": ["The learned potential PET-OMat, relaxations and nudged elastic bands for a vacancy's hops, then single points of the smaller cell in MACE-MPA-0 (54 atoms, at least 3 paths, minima and saddles relaxed again with 274 atoms): 8.0 min on 16 vCPUs (Intel Xeon).", "The learned potential PET-OMat, finite-difference Hessian to precondition DFT's steps, 3 runs (54 atoms): 31 to 32 s each on 4 vCPUs (AMD EPYC), summing to 95 s.", "r²SCAN+U single point, 22 runs (54 atoms, 1 k-point, spin-polarised, charged cell): 22 to 59 s each on 4 vCPUs (Intel Xeon), summing to 12 min.", "Together these used 3.0 vCPU-hours."]}}